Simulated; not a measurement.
{"formula": "In3PO4", "space_group": "P6_3", "property": "relaxed structure and formation energy", "method": {"name": "r²SCAN", "program": "dft", "known_error": "On oxides and halides in our tests, it missed measured formation enthalpies by 0.07 eV per atom and volumes by 1% on average. Its competing phases and elements may have used one too. Put on one zero, their energies agreed within 0.13 meV per atom in nine of ten, but about one magnetic run in fifty ended in another state."}, "notes": ["A learned potential took the relaxation's first steps, and DFT finished it. No distortion of lower symmetry was looked for, except any that an order of spins or orbitals brings, so the crystal may be unstable against one.", "The hull is built from a list of measured and predicted phases of these elements, in the same method. Most of those were relaxed by a learned potential and then loosely by DFT, which in a few left the potential's cell as it was.", "A label such as O1 counts that element's sites, in the structure's order.", "Our list of phases has no other structure of this formula, so none was compared.", "The gap of an oxide of Zn, Cd, In or tetravalent Sn in r²SCAN is often half the real one."], "values": {"formation_energy_eV_per_atom": -1.647, "energy_above_hull_meV_per_atom": 51, "cohesive_energy_eV_per_atom": 4.39, "band_gap_eV": 0.94, "gap_is_direct": false, "least_direct_gap_eV": 1.96, "density_g_per_cm3": 5.03, "volume_Å3_per_atom": 18.14, "magnetic_order": "none", "dimensions_of_bonding": 3, "is_polar": true, "nearest_neighbours_Å": {"P–O": 1.55, "In–O": 2.39}, "neighbours": {"In": "3 O (1 at 2.39, 1 at 2.41 and 1 at 2.56 Å) [InO₃ trigonal pyramid]", "P": "4 O at 1.55 Å", "O1": "1 P at 1.55 Å and 3 In at 2.56 Å", "O2": "1 P at 1.55 Å and 2 In at 2.39 and 2.41 Å"}, "shortest_distances_of_other_pairs_Å": {"In–In": 3.58}, "lowest_mixture_of_other_formulas": [{"formula": "In3(PO4)2", "space_group": "I-43d", "share_of_atoms": 0.812, "formation_energy_eV_per_atom": -2.091, "structure_is_from": "the Materials Project"}, {"formula": "In", "share_of_atoms": 0.188}], "energy_above_that_mixture_meV_per_atom": 51}, "structure": {"cell": {"a": 8.324, "c": 4.835}, "sites": [["In", "6c", 0.0871, 0.351, 0], ["P", "2b", "1/3", "2/3", 0.5107], ["O", "2b", "1/3", "2/3", 0.1896], ["O", "6c", 0.1319, 0.5513, 0.6177]], "relaxed_in": "r²SCAN", "before_relaxation": {"source": "a calculated one, made by putting other elements into a structure from the Materials Project or the Crystallography Open Database and relaxing it with the learned potential PET-OMat", "space_group": "P6_3", "cell": {"a": 8.491, "c": 4.949}, "sites": [["In", "6c", 0.0883, 0.3551, 0], ["P", "2b", "1/3", "2/3", 0.5111], ["O", "2b", "1/3", "2/3", 0.1942], ["O", "6c", 0.1339, 0.5501, 0.6156]]}}, "notes_on_the_results": {"notes": ["Through its 3 O, In shares corners with 4 In (In–O–In 108 to 123°) and 3 P. Through its 4 O, P shares corners with 9 In.", "The formation energy is relative to tetragonal In, black P (measured enthalpies usually start from red P or else from white P, which lies higher) and O₂ molecules.", "The relaxed crystal is itself among the listed phases, one built by analogy with a form of Tl₃PO₄.", "No moments survive from a start with parallel spins.", "The band gap is indirect, from a point near k = (0.29, 0.19, 0) to a point near k = (0.49, 0, 0.37). The least direct gap lies at Γ. Here k is in the reciprocal axes of the conventional cell."]}, "run_times": {"relaxation_and_ground_state": ["The learned potential PET-MAD, first guess at the structure, which DFT may not use (16 atoms): 13 s on 4 vCPUs (Intel Xeon).", "r²SCAN single point, 2 runs (16 atoms): 23 s (200 k-points) and 32 s (45 k-points, spin-polarised) on 4 vCPUs.", "r²SCAN relaxation (16 atoms, 96 k-points, 6 steps): 10 s on 16 vCPUs (AMD EPYC).", "r²SCAN single point with band energies, 2 runs (16 atoms, 112 k-points): 11 s (bands at 39 k-points) and 16 s (bands at 88 k-points) on 16 vCPUs (AMD EPYC).", "r²SCAN single point with band energies (16 atoms, 112 k-points, bands at 21 k-points): 30 s on 4 vCPUs (AMD EPYC).", "Together these used 16 vCPU-minutes."]}}